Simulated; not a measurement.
{"material": "amorphous Ti₃₇Al₃₅Hf₂₈ oxide", "family": "amorphous high-κ oxides", "design": {"base": "Al", "second": "Ti", "second_percent": 37, "third": "Hf", "third_percent": 28, "fourth": null, "fourth_percent": 0, "nitrogen": 0}, "nominal_atomic_percent": {"Al": 12.39, "Hf": 9.91, "O": 64.6, "Ti": 13.1}, "method": "The learned potential PET-MAD-S 1.6 cooled 6 melts of about 99 atoms (starting temperature 3700 to 4300 K) at 81 to 94 K/ps, with its pressure corrected to DFT's, to 45% of their starting temperature, and then to 300 K in a few ps. r²SCAN+rVV10 then relaxed each glass's atoms and volume at 0 K. Springs kept the hot anions from pairing. So fast a quench leaves more disorder than a real glass has, and the composition may really crystallise or unmix. VASP then calculated the cells in r²SCAN+rVV10 at one k-point, without spin. A cell counts as relaxed if no force is over 0.15 eV/Å. A learned potential proposes how the ions follow a strain or a field, and directions in which it slides are pinned. That can leave one cell's modulus a fifth too high. The moduli are Voigt's averages, an upper bound. Neighbours are counted within 1.32 times the cation's usual distance to its three nearest anions, and their means are over the cations. The mean bond length averages each kind of bond's median. The formation energy is from the elements' crystals and molecules, whose runs had their own cutoff and k-meshes, with no correction. The electrons' responses are plain r²SCAN's. The spectrum is of independent electrons on a finer mesh, with the empty bands raised by HSE06's shift. Tauc's line is fitted where α is 30,000 to 200,000 per cm, and no gap is given where it ends well below the cells' lowest transitions. The index is at 633 nm, from ε∞ in a finite field, with that spectrum's dispersion.", "check_against_measurements": {"summary": "Against measurements on dense films and bulk glasses of oxides and oxynitrides, this method's mean error, and its root-mean-square error in a change, were: density 1% low and 5% (45 cases); Young's modulus 18% low and 21% (29 cases); index 1% high and 3% (34 cases); dielectric constant κ 3% low and 37% (76 cases); Tauc gap 13% low and 23% (31 cases, and 1 with no value). Over amorphous materials of all sorts, they were 1% high and 2% for 50 bond lengths, and 1% high and 13% for 53 coordination numbers. No formation energy or thermal conductivity was compared.", "properties": {"density": {"bar": "met", "least_change_taken_as_resolved": "12%"}, "Young's modulus": {"bar": "missed, with an error in a change of 21% (23% among films), against a bar of 11% and 64% for predicting no change", "least_change_taken_as_resolved": "26%"}, "refractive index": {"bar": "missed, with an error in a change of 4.1% among films, against a bar of 3.5% and 19% for predicting no change", "least_change_taken_as_resolved": "7%"}, "dielectric constant κ": {"bar": "missed, with an error in a change of 37% (45% among films), against a bar of 15% and 90% for predicting no change", "least_change_taken_as_resolved": "57%"}, "Tauc gap": {"bar": "missed, with an error in a change of 23%, against a bar of 9% and 39% for predicting no change", "least_change_taken_as_resolved": "26%"}, "mean bond length": {"bar": "missed, with an error in a change of 2.7% among films, against a bar of 2% and 22% for predicting no change", "least_change_taken_as_resolved": "4%"}, "mean coordination number": {"bar": "missed, with an error in a change of 13% (15% among films), against a bar of 10% and 69% for predicting no change", "least_change_taken_as_resolved": "17%"}}}, "density_g_per_cm3": {"mean": 5.53, "standard_error": 0.051, "cells": 6}, "youngs_modulus_gpa": {"mean": 144.476, "standard_error": 6.8, "cells": 6}, "refractive_index": {"mean": 2.079, "standard_error": 0.019, "cells": 4}, "static_dielectric_constant": {"mean": 18.226, "standard_error": 1.221, "cells": 4}, "tauc_gap_ev": {"mean": 4.245, "standard_error": 0.103, "cells": 4}, "mean_coordination": {"mean": 5.545, "standard_error": 0.075, "cells": 6}, "mean_bond_length_angstrom": {"mean": 1.963, "standard_error": 0.004, "cells": 6}, "formation_energy_ev_per_atom": {"mean": -3.397, "standard_error": 0.005, "cells": 6}, "reuss_lower_bound_on_youngs_modulus_gpa": 116.991, "neighbours": {"Al": {"O": {"number": 4.838, "median_distance_angstrom": 1.835}}, "Hf": {"O": {"number": 6.542, "median_distance_angstrom": 2.114}}, "O": {"Al": {"number": 0.93, "median_distance_angstrom": 1.835}, "Hf": {"number": 1.003, "median_distance_angstrom": 2.114}, "Ti": {"number": 1.106, "median_distance_angstrom": 1.934}}, "Ti": {"O": {"number": 5.462, "median_distance_angstrom": 1.934}}}, "spectrum": {"note": "Near and below the gap it includes the defect states that so fast a quench leaves.", "photon_energy_ev": [3.2, 3.7, 4.2, 4.7, 5.2, 5.7, 6.2, 6.7, 7.2], "epsilon_2": [0.0, 0.0, 0.024, 0.386, 1.39, 2.73, 3.294, 3.402, 3.659]}, "notes_on_the_results": {"remarks": ["HSE06's highest filled and lowest empty levels at Γ, which may be a defect's, lie 3.86, 4.39, 4.22, 4.19 eV apart in the cells. It puts the six levels on each side of the gap 1.26 eV further apart, on average, than r²SCAN does.", "Tauc's line is fitted to the cells' mean r²SCAN spectrum of independent electrons, raised by that much, where α is 30,000 to 200,000 cm⁻¹. α first reaches 10,000 cm⁻¹ at 4.45 eV and 100,000 cm⁻¹ at 5.05 eV.", "The cells' own indices are 2.112, 2.038, 2.055, 2.111, and those cells' mean density is 5.483 g/cm³."]}, "run_times": ["melt and quench on the learned potential PET-MAD-S 1.6 (with VASP's single points, to correct its pressure), 6 runs (96 to 104 atoms): 6,669 to 12,109 s each on 4 vCPUs (AMD EPYC).", "r²SCAN+rVV10 relaxation in VASP, 6 runs (96 to 104 atoms): 344 to 1,376 s each on 16 vCPUs (AMD EPYC, Intel Xeon).", "r²SCAN response to a field in VASP, 4 runs (96 to 99 atoms): 898 to 1,702 s each on 16 vCPUs (AMD EPYC, Intel Xeon).", "r²SCAN+rVV10 force constants in VASP, 4 runs (96 to 99 atoms): 617 to 1,511 s each on 16 vCPUs (AMD EPYC, Intel Xeon).", "r²SCAN+rVV10 elastic constants in VASP, 6 runs (96 to 104 atoms): 941 to 1,530 s each on 16 vCPUs (AMD EPYC).", "HSE06 levels in VASP, 4 runs (96 to 99 atoms): 139 to 751 s each on 16 vCPUs (AMD EPYC, Intel Xeon).", "r²SCAN optical spectrum in VASP, 4 runs (96 to 99 atoms): 341 to 967 s each on 16 vCPUs (AMD EPYC, Intel Xeon)."]}